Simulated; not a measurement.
{"formula": "C15H14O4S", "space_group": "P-1", "property": "Bader charges", "method": {"name": "r²SCAN+rVV10, with Bader's analysis of the density", "program": "our DFT code", "known_error": "In our tests on over 100 crystals, our DFT code's and VASP's mean charges of an element differed by 0.01 e in the median, and by about 0.3 e at most, in perchlorates, where our DFT code's match a calculation with all the electrons."}, "notes": ["Sites are numbered by element in the order of the structure's list, and are given only where an element's atoms differ by 0.05 e or more.", "A Bader charge is not an oxidation state: in a salt it's usually smaller, and in an alloy it also counts how the atoms share the space.", "Our own script averages the atoms' charges, and gives any maximum of the density on a bond between two like atoms of a non-metal or metalloid to those atoms.", "The remaining notes are on the crystal's structure and ground state.", "In a crystal of molecules, the gap in r²SCAN+rVV10 was typically 35 to 45% narrower than by G₀W₀ in our tests."], "values": {"mean_charges_e": {"C": 0.09, "H": 0.08, "O": -1.28, "S": 2.62}, "charges_of_unlike_sites_e": {"C1": -0.22, "C2": -0.02, "C3": 0.01, "C4": -0.03, "C5": -0.24, "C6": -0.04, "C7": 0.43, "C8": -0.02, "C9": -0.04, "C10": -0.02, "C11": 0.54, "C12": -0.02, "C13": 1.04, "C14": -0.02, "C15": -0.02, "H1": 0.06, "H2": 0.13, "H3": 0.04, "H4": 0.1, "H5": 0.1, "H6": 0.09, "H7": 0.09, "H8": 0.06, "H9": 0.07, "H10": 0.07, "H11": 0.15, "H12": 0.07, "H13": 0.03, "H14": 0.1, "O1": -1.39, "O2": -1.16, "O3": -1.19, "O4": -1.38}, "mean_basin_volumes_Å3": {"C": 10.2, "H": 6.2, "O": 17.2, "S": 6.8}}, "structure": {"cell": {"a": 6.921, "b": 9.268, "c": 10.651, "alpha": 101.25, "beta": 105.91, "gamma": 93.4}, "sites": [["C", "2i", 0.0466, 0.1767, 0.3966], ["C", "2i", 0.0478, 0.0827, 0.6952], ["C", "2i", 0.1026, 0.0367, 0.3593], ["C", "2i", 0.1552, 0.8001, 0.6201], ["C", "2i", 0.2223, 0.442, 0.3533], ["C", "2i", 0.2501, 0.0615, 0.7128], ["C", "2i", 0.2393, 0.9205, -0.0094], ["C", "2i", 0.2554, 0.4632, 0.8989], ["C", "2i", 0.2548, 0.6164, 0.9271], ["C", "2i", 0.2597, 0.3834, 0.9961], ["C", "2i", 0.2586, 0.6904, 0.0554], ["C", "2i", 0.2648, 0.4576, 0.125], ["C", "2i", 0.2639, 0.3678, 0.2251], ["C", "2i", 0.2658, 0.6108, 0.1547], ["C", "2i", 0.3041, 0.9206, 0.676], ["H", "2i", 0.0066, 0.1927, 0.7239], ["H", "2i", 0.0729, 0.4811, 0.3341], ["H", "2i", 0.0971, 0.8841, 0.9105], ["H", "2i", 0.1951, 0.6899, 0.5897], ["H", "2i", 0.2605, 0.0222, 0.3737], ["H", "2i", 0.2533, 0.4082, 0.7989], ["H", "2i", 0.2434, 0.0353, 0.0399], ["H", "2i", 0.2532, 0.6766, 0.8494], ["H", "2i", 0.258, 0.2642, 0.9747], ["H", "2i", 0.273, 0.6716, 0.2541], ["H", "2i", 0.3335, 0.539, 0.4073], ["H", "2i", 0.3672, 0.1552, 0.7548], ["H", "2i", 0.366, 0.9079, 0.9483], ["H", "2i", 0.4612, 0.9032, 0.6903], ["O", "2i", 0.1814, 0.4194, 0.5819], ["O", "2i", 0.2552, 0.8382, 0.0925], ["O", "2i", 0.2898, 0.2372, 0.2048], ["O", "2i", 0.4324, 0.2753, 0.502], ["S", "2i", 0.2362, 0.3287, 0.4725]], "relaxed_in": "r²SCAN+rVV10", "starting_structure": "a measured one from the Crystallography Open Database"}, "ground_state": {"method": "r²SCAN+rVV10", "program": "our DFT code", "energy_above_hull_meV_per_atom": 228, "magnetic_order": "none"}, "notes_on_the_results": {"notes": ["The remaining notes are on the crystal's structure and ground state.", "Its volume ends 8% smaller than in the measured structure from which it began. The calculation leaves out thermal and zero-point expansion."]}, "run_times": {"this_property": ["Our DFT code, r²SCAN+rVV10 single point with Bader charges (68 atoms, 60 k-points): 26 s on 16 vCPUs (AMD EPYC)."]}}